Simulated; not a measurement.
{"material": "Pnma BaSi₂O₅(100) on Pnma GeSe(100)", "family": "junctions of semiconductors and insulators", "design": {"substrate": "GeSe", "film": "BaSi2O5", "fit": 1}, "method": "One abrupt interface between two stoichiometric slabs in vacuum, at 0 K, with the film strained to the substrate. Indices are on the axes of each space group's standard setting. Each crystal was relaxed beforehand in r²SCAN+rVV10 in VASP. The learned potential PET-MAD ranked its faces and endings, and with D3 chose the arrangement, and but for magnetic metals and some other magnets set the film's thinning and inner displacements and each slab's far face, which DFT holds as they are. r²SCAN+rVV10 in our DFT code (PAW, 480 eV, dipole correction) relaxed up to 6 Å on each side of the interface, and the same atoms of each slab alone, for up to three pairs of endings. The values are those of the pair with the highest work of separation less the cost of its two cuts, which is the potential's less what the bare slabs gain in DFT. Band edges are those of the unstrained bulk crystals in HSE06, plus any spin–orbit shift from r²SCAN in VASP, lined up by the atoms' potentials in each slab's middle, and followed to the interface along any field there.", "check_against_measurements": {"summary": "The valence offsets were compared with published measurements on 103 pairs, whatever face was measured, and the conduction offsets on 40, many of them derived from measured gaps. They were 0.91 and 0.93 eV off (root mean square). Half of the valence offsets were within 0.38 eV, but 19 missed by over 1 eV, and the worst by 3.9 eV. Sorted afterwards, those with a face that is said to be made neutral by a partly filled plane, or with a warning of a field, did no better than predicting no change, and those with a gap of over 6 eV were about 1.2 eV off. The work and the dipole are unchecked. About a fifth of the library was added after this comparison: most of its magnets, ordered alloys and semimetals, every crystal of over 24 atoms, and those with Pr, Nd or a noble gas.", "properties": {"valence offset": {"bar": "missed, with a mean error in a change of 0.92 eV, against a bar of 0.35 and 1.76 for predicting no change", "least_change_taken_as_resolved": "0.95 eV"}, "conduction offset": {"bar": "missed, with a mean error in a change of 0.70 eV, against a bar of 0.35 and 1.42 for predicting no change", "least_change_taken_as_resolved": "0.95 eV"}}}, "warnings": ["Only those faces of BaSi₂O₅ that have small cells were tried, so it may have one of lower energy.", "Nothing tests how far the two crystals would react in time, or whether this interface could be grown. Other faces, endings or oxygen contents can give very different values."], "caution": "Some of these results are doubtful; see the notes after them.", "substrate": {"formula": "GeSe", "space_group": "Pnma", "lattice_lengths_A": [10.904, 3.785, 4.571], "face": "(100)", "cells_in_the_ending": 1, "outer_planes_before_relaxing": "GeSe, GeSe at 2.6 Å", "on_the_relaxed_bare_face": "each element's outermost atom lies at a depth of 0.0 Å for Ge and 0.2 Å for Se", "hse06_gap_eV": 1.33, "r2scan_rvv10_gap_without_spin_orbit_coupling_eV": 1.04, "spin_orbit_coupling_included": true, "bare_ionisation_energy_eV": 4.96, "bare_electron_affinity_eV": 3.63}, "film": {"formula": "BaSi2O5", "space_group": "Pnma", "lattice_lengths_A": [13.518, 7.658, 4.581], "face": "(100)", "cells_in_the_ending": 1, "outer_planes_before_relaxing": "Ba, O₂ at 0.6 Å, Si₂O at 1.8 Å, O₂ at 2.4 Å", "on_the_relaxed_bare_face": "each element's outermost atom lies at a depth of 0.0 Å for Ba, 0.4 Å for O and 1.6 Å for Si", "note": "The lattice lengths are the unstrained crystal's, and the bare levels the strained film's.", "hse06_gap_eV": 6.68, "r2scan_rvv10_gap_without_spin_orbit_coupling_eV": 5.45, "spin_orbit_coupling_included": true, "bare_ionisation_energy_eV": 5.99, "bare_electron_affinity_eV": -0.69}, "fit": "1 cell of BaSi₂O₅(100) on 2 of GeSe(100), with [001] along [001], in 34.6 Å² and 88 atoms; the film is strained by −0.2% and −1.1% in the plane and +0.7% along its normal", "values": {"valence_offset_eV": -1.96, "conduction_offset_eV": 3.39, "work_of_separation_J_per_m2": 0.38, "shortest_distance_across_A": 3.1, "interface_dipole_eV": -0.94, "alignment": "straddling (type I), with the lower conduction edge in GeSe and the higher valence edge in GeSe"}, "standard_errors": {}, "definitions": {"valence_offset_eV": "The film's valence edge less the substrate's.", "conduction_offset_eV": "The film's conduction edge less the substrate's.", "work_of_separation_J_per_m2": "The energy to part the interface into two relaxed slabs, with the film still strained.", "shortest_distance_across_A": "The shortest distance between an atom of the substrate and one of the film.", "interface_dipole_eV": "How far joining raises the film's levels against the substrate's, from where a common vacuum level puts them."}, "search": ["the learned potential PET-MAD, with D3's dispersion, relaxed 32 placings, and has a work of separation of 0.38 J/m² for this one", "GeSe ends, before relaxing and in one cell of its face, in GeSe, GeSe at 2.6 Å", "BaSi₂O₅ ends, before relaxing and in one cell of its face, in Ba, O₂ at 0.6 Å, Si₂O at 1.8 Å, O₂ at 2.4 Å"], "other_endings": [], "bonding": "shortest distance across 3.10 Å (O–Ge, the film's atom first); contacts within 1.17 times their covalent radii and 0.7 Å of both atoms' shortest: Ba–Se 2.9 per nm² at 3.36 Å, Ba–Ge 5.8 per nm² at 3.61 Å", "structure": {"cell_A": [[0.0, 4.571, 0.0], [-7.571, 0.0, 0.0], [0.0, 0.0, 60.48]], "symbols": "Ge Se Se Ge Ge Se Se Ge Ge Se Se Ge Ge Se Se Ge Ge Se Se Ge Ge Se Se Ge Ge Se Se Ge Ge Se Se Ge Ge Se Se Ge Ge Se Se Ge Ba O O O Si Si O O O O Si Si O O O Ba Ba O O O Si Si O O O O Si Si O O O Ba Ba O O O Si Si O O O O Si Si O O O Ba", "substrate_atoms": 40, "positions_from_the_learned_potential_A": [[-0.95, 2.82, 7.16], [-2.84, 4.54, 7.38], [-0.95, 2.26, 9.64], [-2.84, 0.55, 9.85], [-0.95, 4.04, 12.68], [-2.84, 2.34, 12.95], [-0.95, 0.05, 15.18], [-2.84, 1.75, 15.44], [-0.95, 2.82, 18.13], [-2.84, 4.52, 18.4], [-0.95, 2.23, 20.63], [-2.84, 0.53, 20.9], [-0.95, 4.04, 23.58], [-2.84, 2.34, 23.85], [-0.95, 0.05, 26.08], [-2.84, 1.75, 26.35], [-0.93, 2.83, 29.21], [-2.8, 4.56, 29.39], [-0.93, 2.28, 31.72], [-2.79, 0.57, 31.9], [-4.74, 2.82, 7.16], [-6.63, 4.54, 7.38], [-4.73, 2.26, 9.64], [-6.63, 0.55, 9.85], [-4.73, 4.04, 12.68], [-6.62, 2.34, 12.95], [-4.73, 0.05, 15.18], [-6.62, 1.75, 15.44], [-4.73, 2.82, 18.13], [-6.62, 4.52, 18.4], [-4.73, 2.23, 20.63], [-6.62, 0.53, 20.9], [-4.73, 4.04, 23.58], [-6.62, 2.34, 23.85], [-4.73, 0.05, 26.08], [-6.62, 1.75, 26.35], [-4.72, 2.89, 29.1], [-6.63, 4.56, 29.4], [-4.71, 2.23, 31.6], [-6.64, 0.57, 31.9], [-0.93, 1.41, 53.32], [-7.0, 3.49, 52.96], [-2.42, 3.5, 52.95], [-4.72, 4.51, 51.98], [-3.2, 4.03, 51.69], [-6.23, 4.02, 51.7], [-7.04, 0.79, 51.16], [-2.4, 0.8, 51.15], [-6.15, 3.08, 50.36], [-3.28, 3.09, 50.35], [-2.47, 1.77, 49.83], [-6.96, 1.76, 49.84], [-0.93, 2.23, 49.54], [-6.32, 1.18, 48.52], [-3.1, 1.2, 48.51], [-4.72, 3.66, 47.93], [-0.94, 1.11, 46.77], [-6.91, 3.58, 46.17], [-2.56, 3.57, 46.19], [-4.72, 2.53, 45.17], [-3.19, 3.01, 44.86], [-6.26, 3.01, 44.86], [-7.07, 1.68, 44.35], [-2.38, 1.68, 44.36], [-6.17, 3.96, 43.54], [-3.29, 3.97, 43.54], [-2.47, 0.72, 43.04], [-6.98, 0.72, 43.03], [-0.94, 0.24, 42.73], [-6.34, 1.28, 41.7], [-3.12, 1.3, 41.72], [-4.72, 3.39, 41.13], [-0.94, 1.37, 39.96], [-6.91, 3.47, 39.39], [-2.53, 3.5, 39.4], [-4.72, 4.52, 38.37], [-3.18, 4.06, 38.07], [-6.26, 4.04, 38.06], [-7.08, 0.77, 37.52], [-2.38, 0.8, 37.54], [-6.17, 3.05, 36.77], [-3.25, 3.09, 36.76], [-2.45, 1.76, 36.21], [-6.99, 1.74, 36.2], [-0.93, 2.25, 35.93], [-6.24, 1.22, 34.92], [-3.2, 1.24, 34.93], [-4.71, 3.69, 34.61]], "relaxed_positions_A": [[-0.95, 2.82, 7.16], [-2.84, 4.54, 7.38], [-0.95, 2.26, 9.64], [-2.84, 0.55, 9.85], [-0.95, 4.04, 12.68], [-2.84, 2.34, 12.95], [-0.95, 0.05, 15.18], [-2.84, 1.75, 15.44], [-0.95, 2.82, 18.13], [-2.84, 4.52, 18.4], [-0.95, 2.23, 20.63], [-2.84, 0.53, 20.9], [-0.95, 4.04, 23.58], [-2.84, 2.34, 23.85], [-0.95, 0.05, 26.08], [-2.84, 1.75, 26.35], [-0.93, 2.81, 29.2], [-2.81, 4.55, 29.39], [-0.93, 2.27, 31.73], [-2.8, 0.55, 31.89], [-4.74, 2.82, 7.16], [-6.63, 4.54, 7.38], [-4.73, 2.26, 9.64], [-6.63, 0.55, 9.85], [-4.73, 4.04, 12.68], [-6.62, 2.34, 12.95], [-4.73, 0.05, 15.18], [-6.62, 1.75, 15.44], [-4.73, 2.82, 18.13], [-6.62, 4.52, 18.4], [-4.73, 2.23, 20.63], [-6.62, 0.53, 20.9], [-4.73, 4.04, 23.58], [-6.62, 2.34, 23.85], [-4.73, 0.05, 26.08], [-6.62, 1.75, 26.35], [-4.72, 2.88, 29.1], [-6.63, 4.55, 29.39], [-4.72, 2.22, 31.58], [-6.64, 0.55, 31.9], [-0.93, 1.41, 53.3], [-7.0, 3.49, 52.95], [-2.42, 3.5, 52.94], [-4.71, 4.51, 51.97], [-3.19, 4.03, 51.68], [-6.23, 4.02, 51.68], [-7.03, 0.79, 51.14], [-2.4, 0.8, 51.14], [-6.14, 3.08, 50.35], [-3.27, 3.09, 50.33], [-2.47, 1.77, 49.82], [-6.95, 1.76, 49.83], [-0.92, 2.23, 49.53], [-6.31, 1.18, 48.51], [-3.1, 1.2, 48.5], [-4.72, 3.66, 47.92], [-0.93, 1.11, 46.75], [-6.91, 3.58, 46.16], [-2.55, 3.57, 46.18], [-4.72, 2.53, 45.15], [-3.19, 3.01, 44.85], [-6.25, 3.01, 44.84], [-7.06, 1.68, 44.34], [-2.38, 1.68, 44.35], [-6.16, 3.96, 43.52], [-3.28, 3.97, 43.53], [-2.47, 0.72, 43.03], [-6.97, 0.72, 43.02], [-0.94, 0.24, 42.72], [-6.34, 1.28, 41.69], [-3.12, 1.3, 41.71], [-4.72, 3.39, 41.12], [-0.93, 1.37, 39.95], [-6.91, 3.48, 39.37], [-2.53, 3.5, 39.38], [-4.72, 4.53, 38.34], [-3.18, 4.06, 38.05], [-6.26, 4.04, 38.05], [-7.08, 0.77, 37.51], [-2.37, 0.8, 37.52], [-6.16, 3.06, 36.75], [-3.26, 3.08, 36.75], [-2.44, 1.76, 36.2], [-6.99, 1.75, 36.19], [-0.93, 2.27, 35.91], [-6.24, 1.22, 34.9], [-3.2, 1.23, 34.91], [-4.72, 3.7, 34.59]], "largest_force_eV_per_A": 0.057}, "notes_on_the_results": {"warnings": ["The calculated cell of GeSe differs in shape from its measured one by over 5%, so the fit and the strains may not be the real crystal's."]}, "run_times": ["structure search with the learned potential PET-MAD and D3 (88 atoms): 133 s on 16 vCPUs (Intel Xeon).", "r²SCAN+rVV10 potentials and edges of a bulk crystal in our DFT code, 2 runs (8 to 32 atoms): 7 to 9 s each on 16 vCPUs (AMD EPYC).", "HSE06 band edges of a bulk crystal in our DFT code (8 atoms): 10 s on 16 vCPUs (AMD EPYC).", "HSE06 band edges of a bulk crystal in our DFT code (32 atoms): 20 s on 60 vCPUs (Intel Xeon).", "r²SCAN+rVV10 relaxation of a slab in our DFT code, 3 runs (40 to 88 atoms): 34 to 151 s each on 16 vCPUs (AMD EPYC).", "r²SCAN+rVV10 single point of a slab in our DFT code, 3 runs (40 to 88 atoms): 38 to 176 s each on 16 vCPUs (AMD EPYC)."]}